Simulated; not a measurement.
{"formula": "KAg2(SeO3)2", "space_group": "P-1", "property": "magnetic ground state among collinear orders", "method": {"name": "r²SCAN", "program": "dft", "known_error": "On insulators without a U in our tests, it told rightly whether a magnet has a net moment or is an antiferromagnet in 124 of 135, missed measured ordered moments by 0.4 μB on average, and gave an order to 9 of 22 that really have none. Its competing phases and elements may have used any of our builds. Put on one zero, their energies agreed within 0.13 meV per atom in nine of ten, but about one magnetic run in fifty ended in another state."}, "notes": ["The moments are spins alone, and a site's is that within a sphere whose radius is about 0.4 of its atom's shortest bond.", "A label such as O2 counts that element's sites, in the structure's order."], "caution": "Some of these results are doubtful; see the notes after them.", "values": {"magnetic_order": "antiferromagnetic", "kind_of_order_is_decided_in_this_method": true, "net_moment_μB_per_formula_unit": 0.0, "site_moments_μB": {"Ag": [0.21, -0.21], "O2": [0.13, -0.13]}, "list_of_orders": [{"order": "the ground state's order (spins opposed in all of the Ag–Ag pairs at 3.46 Å, all at 4.77 Å and all at 4.95 Å)", "energy_meV_per_magnetic_atom": -3.1}, {"order": "spins opposed in all of the Ag–Ag pairs at 3.46 Å, all at 4.77 Å and none at 4.95 Å", "energy_meV_per_magnetic_atom": -2.9}, {"order": "spins opposed in all of the Ag–Ag pairs at 3.46 Å, none at 4.77 Å and none at 4.95 Å", "energy_meV_per_magnetic_atom": -2.7}, {"order": "spins opposed in all of the Ag–Ag pairs at 3.46 Å, none at 4.77 Å and all at 4.95 Å", "energy_meV_per_magnetic_atom": -1.6}, {"order": "parallel spins", "energy_meV_per_magnetic_atom": 0}]}, "structure": {"cell": {"a": 5.215, "b": 6.126, "c": 6.568, "alpha": 69.05, "beta": 69.41, "gamma": 67.46}, "sites": [["K", "1a", 0, 0, 0], ["Ag", "2i", 0.4604, 0.3, 0.7654], ["Se", "2i", 0.2337, 0.2668, 0.3608], ["O", "2i", 0.0776, 0.5525, 0.2307], ["O", "2i", 0.3957, 0.1274, 0.1397], ["O", "2i", 0.4716, 0.699, 0.6039]], "relaxed_in": "r²SCAN", "starting_structure": "a calculated one from the Alexandria database"}, "ground_state": {"method": "r²SCAN", "program": "dft", "energy_above_hull_meV_per_atom": 64}, "notes_on_the_results": {"notes": ["By their coarse meshes of k-points, the list's energies can be several meV off.", "Spins are opposed in all of the Ag–Ag pairs at 3.46 Å and in none at 3.85 Å. The spins form (010) layers 2.2 to 3.3 Å apart, two up and two down.", "This is the lowest state found from 22 collinear starts. The list's distances and energies, per Ag, are from rougher runs with fewer k-points, on the structure relaxed from parallel spins. With the full k-points, and relaxed only where that promised a gain, this state lies 2.7 meV per Ag below parallel spins. Relaxing this order promised next to no gain, so its structure is the one to which the parallel start relaxed. The list leaves out further states, from −0.3 up.", "In r²SCAN, a gap as narrow as this crystal's is often half the real one, or less."]}}